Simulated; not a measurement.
{"formula": "Cd5TeSe4", "space_group": "P3m1", "property": "band gap under pressure", "method": {"name": "r²SCAN+rVV10, from cells of slightly less and more volume with the shape and atoms relaxed, at 0 K", "program": "dft", "known_error": "In our tests of r²SCAN on nine mostly stiff crystals without moments, the gap's dE/d ln V was on average 1.0 eV from the measured one and its dE/dP 7 meV per GPa, though a soft crystal's error per GPa can be many times that."}, "notes": ["The remaining notes are on the crystal's structure and ground state.", "The ground state's band edges weren't searched for again with spin–orbit coupling, so its gap with that may be too wide. The ground state's two gaps alone don't show whether spin–orbit coupling has inverted the bands.", "With spin–orbit coupling a gap in r²SCAN+rVV10 is usually too narrow, unless the bands are inverted, so it needn't be nearer the real one than the gap without."], "caution": "Some of these results are doubtful; see the notes after them.", "values": {"gap_slope_with_pressure_meV_per_GPa": 20.2, "gap_slope_with_log_volume_eV": -1.03, "least_direct_gap_slope_with_log_volume_eV": -1.03, "hydrostatic_bulk_modulus_GPa": 51.1}, "structure": {"cell": {"a": 4.374, "c": 35.711}, "sites": [["Cd", "1a", 0, 0, 0], ["Cd", "1a", 0, 0, 0.1949], ["Cd", "1a", 0, 0, 0.3898], ["Cd", "1a", 0, 0, 0.5847], ["Cd", "1a", 0, 0, 0.7922], ["Cd", "1b", "1/3", "2/3", 0.0975], ["Cd", "1b", "1/3", "2/3", 0.2923], ["Cd", "1b", "1/3", "2/3", 0.4872], ["Cd", "1b", "1/3", "2/3", 0.6817], ["Cd", "1b", "1/3", "2/3", 0.8895], ["Te", "1a", 0, 0, 0.7133], ["Te", "1a", 0, 0, 0.921], ["Se", "1a", 0, 0, 0.1207], ["Se", "1a", 0, 0, 0.3155], ["Se", "1a", 0, 0, 0.5104], ["Se", "1b", "1/3", "2/3", 0.0233], ["Se", "1b", "1/3", "2/3", 0.2181], ["Se", "1b", "1/3", "2/3", 0.413], ["Se", "1b", "1/3", "2/3", 0.6078], ["Se", "1b", "1/3", "2/3", 0.8156]], "relaxed_in": "r²SCAN+rVV10", "starting_structure": "a calculated one from the Alexandria database"}, "ground_state": {"method": "r²SCAN+rVV10", "program": "dft", "energy_above_hull_meV_per_atom": 12, "band_gap_eV": 0.43, "band_gap_with_spin_orbit_eV": 0.18, "magnetic_order": "none"}, "notes_on_the_results": {"notes": ["With 2% less and more volume (steps of 0.02 in ln V), and the shape and atoms relaxed, the pressure changes by +1.07 and −0.97 GPa, which is a bulk modulus of 51.1 GPa. Each 1% of volume changes a by 0.34% and c by 0.31%.", "The r²SCAN+rVV10 gap changes by +21 meV when squeezed and by −21 meV when stretched, so dE/d ln V is −1.03 eV and dE/dP is 20.2 meV per GPa.", "The gap stays direct, so the least direct gap has nearly the same slope.", "Spin–orbit coupling more than halves the gap in r²SCAN+rVV10, so these values, which leave it out, may be far off.", "The remaining notes are on the crystal's structure and ground state.", "In r²SCAN+rVV10, a gap as narrow as this crystal's is often half the real one, or less."]}, "run_times": {"this_property": ["r²SCAN+rVV10 relaxation in a fixed cell, 5 runs (20 atoms, 144 k-points): from 29 s (1 step) to 94 s (5 steps) on 16 vCPUs (AMD EPYC), summing to 5.2 min.", "r²SCAN+rVV10 single point with band energies, 3 runs (20 atoms, 49 k-points, bands at 20 k-points): 15 to 25 s each on 16 vCPUs (AMD EPYC), summing to 62 s.", "Together these used 1.7 vCPU-hours."]}}